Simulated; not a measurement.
{"formula": "C12H11BrO4S", "space_group": "P-1", "property": "orbital make-up of the electronic states", "method": {"name": "r²SCAN+rVV10, with Löwdin's projections of the states", "program": "our DFT code", "known_error": "In our tests on 61 crystals, our DFT code and VASP agreed within 0.05 eV on a centre and 1 point on a share nine times in ten, but another choice of orbitals often changes a share by 10 to 60% of itself, and typically moves a centre by 0.1 eV, or by 0.3 for an early metal's d and 0.7 for a metal's p."}, "notes": ["Our DFT code projects the states on free atoms' orbitals, made orthogonal by Löwdin's method, and our own script averages over energy, so counts and shares are approximate.", "A shell's centre is the mean energy of the middle 80% of its filled states, over all its element's atoms, and its marks are the means around their 10% and 90% points. Its count includes its share of the bonds, so a formally empty shell has one too.", "What a shell has below the lowest energy that is counted, as in the 2s bands of N, O and F, is left out, so its count can be short.", "Energies are from the valence-band top, and states are counted down to −12 eV. A shell may have gaps between its marks, so its centre is a mean and needn't be a level. Weight in a distant band can pull a mark far out, and the centre too.", "The shares of the highest filled and the lowest empty state are means over any states that are degenerate with them. Those within 0.3 eV can differ, since a flatter band nearby can outweigh that state.", "The rest of the states lies in shells that aren't named, such as most elements' outer s, or in no orbital, as between the atoms.", "These states are calculated without spin–orbit coupling, which would split Br 4p.", "The remaining notes are on the crystal's structure and ground state.", "In a crystal of molecules, the gap in r²SCAN+rVV10 was typically 35 to 45% narrower than by G₀W₀ in our tests."], "caution": "The crystal's structure or ground state is in some doubt; see the notes after the results.", "values": {"filled_shells": {"C 2p": {"electrons_per_atom": 2.7, "centre_eV": -5.25, "lower_mark_eV": -9.2, "upper_mark_eV": -1.3}, "H 1s": {"electrons_per_atom": 0.7, "centre_eV": -5.72, "lower_mark_eV": -9.6, "upper_mark_eV": -3.2}, "O 2p": {"electrons_per_atom": 4.4, "centre_eV": -4.23, "lower_mark_eV": -8.1, "upper_mark_eV": -1.1}, "S 3p": {"electrons_per_atom": 2.8, "centre_eV": -4.95, "lower_mark_eV": -8.7, "upper_mark_eV": -0.8}, "Br 4p": {"electrons_per_atom": 5.1, "centre_eV": -2.49, "lower_mark_eV": -5.5, "upper_mark_eV": -1.0}}, "shares_within_0.3_eV_of_the_valence_band_top_percent": {"C 2p": 41, "O 2p": 34, "S 3p": 13, "Br 4p": 3, "H 1s": 2, "the rest": 7}, "shares_within_0.3_eV_of_the_conduction_band_bottom_percent": {"C 2p": 86, "O 2p": 4, "H 1s": 3, "S 3p": 1, "Br 4p": 1, "the rest": 6}, "shares_of_the_highest_filled_state_percent": {"C 2p": 38, "O 2p": 36, "S 3p": 14, "Br 4p": 2, "H 1s": 2, "the rest": 8}, "shares_of_the_lowest_empty_state_percent": {"C 2p": 84, "O 2p": 5, "H 1s": 4, "S 3p": 1, "Br 4p": 1, "the rest": 6}}, "structure": {"cell": {"a": 7.798, "b": 8.53, "c": 10.077, "alpha": 79.87, "beta": 78.5, "gamma": 68.17}, "sites": [["C", "2i", -0.0085, 0.277, 0.0581], ["C", "2i", 0.0067, 0.8789, 0.2623], ["C", "2i", 0.0189, 0.7135, 0.4875], ["C", "2i", 0.0499, 0.2315, 0.6367], ["C", "2i", 0.1381, 0.9383, 0.2908], ["C", "2i", 0.151, 0.7721, 0.5156], ["C", "2i", 0.2051, 0.8852, 0.4161], ["C", "2i", 0.2323, 0.0514, 0.2191], ["C", "2i", 0.3441, 0.0609, 0.303], ["C", "2i", 0.3972, 0.3378, 0.2309], ["C", "2i", 0.4787, 0.5815, 0.1506], ["C", "2i", 0.4756, 0.1527, 0.286], ["H", "2i", 0.0304, 0.6336, 0.8697], ["H", "2i", 0.0297, 0.6562, 0.0435], ["H", "2i", 0.032, 0.372, 0.4368], ["H", "2i", 0.0497, 0.082, 0.8329], ["H", "2i", 0.0992, 0.7982, 0.91], ["H", "2i", 0.2056, 0.732, 0.6117], ["H", "2i", 0.4126, 0.6583, 0.2349], ["H", "2i", 0.3809, 0.6129, 0.0783], ["H", "2i", 0.3999, 0.9077, 0.7855], ["H", "2i", 0.3931, 0.3975, 0.8986], ["H", "2i", 0.4784, 0.8562, 0.6166], ["O", "2i", 0.2495, 0.9932, 0.9722], ["O", "2i", 0.2373, 0.417, 0.213], ["O", "2i", 0.3282, 0.9622, 0.4241], ["O", "2i", 0.4667, 0.5963, 0.7974], ["S", "2i", 0.2326, 0.1372, 0.0472], ["Br", "2i", 0.2355, 0.3105, 0.6692]], "relaxed_in": "r²SCAN+rVV10", "starting_structure": "a measured one from the Crystallography Open Database"}, "ground_state": {"method": "r²SCAN+rVV10", "program": "our DFT code", "energy_above_hull_meV_per_atom": 268, "magnetic_order": "none"}, "notes_on_the_results": {"notes": ["The remaining notes are on the crystal's structure and ground state.", "The crystal's relaxation moved far from the starting structure.", "Its volume ends 9% smaller and its cell's b ends 6% shorter than in the measured structure from which it began. The calculation leaves out thermal and zero-point expansion."]}, "run_times": {"this_property": ["Our DFT code, r²SCAN+rVV10 single point with density of states (58 atoms, 48 k-points, 336-point k-mesh for the density of states): 94 s on 16 vCPUs (AMD EPYC)."]}}